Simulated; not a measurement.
{"formula": "FeB4", "space_group": "P6_3/mmc", "property": "plasma frequency and Fermi velocity", "method": {"name": "r²SCAN", "program": "The DFT code and BoltzTraP2 26.3.1", "known_error": "In our tests on 28 metals, its plasma frequencies missed the measured ones by 13% in the median and were mostly too high, most of all in the magnets Fe and FeSn, at 1.7 and 2.6 times the measured."}, "notes": ["BoltzTraP2 interpolated the bands from 224 irreducible k-points. The sums over the Fermi surface are at 300 K, without spin–orbit coupling. The plasma frequency is Drude's, unscreened. All electrons are taken to have one mean free path λ, which isn't calculated. Correlations that make electrons heavier are left out.", "These are the figures of the magnetic order that is given, and can change much with that order.", "The remaining notes are on the crystal's structure and ground state.", "r²SCAN puts the magnetic metals Cr, Fe and Co too low in energy beside many of their compounds, so one that has been made can seem unstable, most of all where that element is among its competing phases.", "r²SCAN can give a metal moments that are too large, or that the real one lacks, and can choose the wrong order."], "caution": "The crystal's structure or ground state is in some doubt; see the notes after the results.", "structure": {"cell": {"a": 2.868, "c": 10.037}, "sites": [["Fe", "2c", "1/3", "2/3", 0.25], ["B", "4f", "1/3", "2/3", 0.0437], ["B", "4f", "1/3", "2/3", 0.6246]], "relaxed_in": "r²SCAN", "starting_structure": "a calculated one from the Open Quantum Materials Database"}, "values": {"plasma_frequency_eV": 4.25, "rms_fermi_velocity_1e5_m_per_s": 4.29, "resistivity_times_mean_free_path_1e-16_ohm_m2": 12.7, "lowest_plasma_frequency_eV": 3.93, "highest_plasma_frequency_eV": 4.81, "resistivity_times_mean_free_path_along_best_axis_1e-16_ohm_m2": 11.0, "resistivity_times_mean_free_path_along_worst_axis_1e-16_ohm_m2": 13.7, "spin_polarisation_of_current_percent": -6}, "ground_state": {"method": "r²SCAN", "program": "dft", "energy_above_hull_meV_per_atom": 52, "magnetic_order": "ferromagnetic"}, "notes_on_the_results": {"notes": ["The plasma frequency is 3.93 eV in the ab plane and 4.81 along c, with a root mean square of 4.25.", "The resistivity times λ is 13.7 × 10⁻¹⁶ Ω m² in the ab plane and 11.0 along c, with a harmonic mean of 12.7.", "The mean plasma frequency is 2.91 eV for the majority spin and 3.09 eV for the minority spin, which add in squares. In these sums the two spins have 0.09 and 0.18 states per eV and atom, with root-mean-square velocities of 5.13 and 3.81 × 10⁵ m/s. With one relaxation time, the current's spin polarisation is 6%, in favour of the minority spin.", "The remaining notes are on the crystal's structure and ground state.", "Another structure of this formula, a measured one (COD 1512396) in space group Pnnm, lies 38 meV per atom below the crystal."]}, "run_times": {"this_property": ["r²SCAN single point with band energies, 3 runs (10 atoms, 1,734 k-points, spin-polarised): from 11 s (bands at 90 k-points) to 12 s (bands at 320 k-points) on 16 vCPUs (AMD EPYC), summing to 34 s.", "BoltzTraP2, band interpolation and Boltzmann transport, 2 runs (10 atoms, 9 bands): 10 s (224 irreducible k-points) and 13 s (90 irreducible k-points) on 4 vCPUs (AMD EPYC).", "Together these used 11 vCPU-minutes."]}}